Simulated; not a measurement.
{"formula": "LaMg3Rh", "space_group": "P2_1/m", "property": "orbital make-up of the electronic states", "method": {"name": "r²SCAN, with Löwdin's projections of the states", "program": "our DFT code", "known_error": "In our tests on 61 crystals, our DFT code and VASP agreed within 0.05 eV on a centre and 1 point on a share nine times in ten, but another choice of orbitals often changes a share by 10 to 60% of itself, and typically moves a centre by 0.1 eV, or by 0.3 for an early metal's d and 0.7 for a metal's p."}, "notes": ["Our DFT code projects the states on free atoms' orbitals, made orthogonal by Löwdin's method, and our own script averages over energy, so counts and shares are approximate.", "A shell's centre is the mean energy of the middle 80% of its filled states, over all its element's atoms, and its marks are the means around their 10% and 90% points. Its count includes its share of the bonds, so a formally empty shell has one too.", "Energies are from the Fermi level, and states are counted down to −12 eV, or −17 for La 5d. A shell may have gaps between its marks, so its centre is a mean and needn't be a level. Weight in a distant band can pull a mark far out, and the centre too.", "Densities of states are of both spins, and are converged to about 5%, except beside narrow peaks and in dips. Those at the Fermi level are averaged over about 0.1 eV, so beside a steep edge they take in its tail.", "The d shell of La is wide enough to take in part of the neighbours' states, so its weight in the filled states and at the Fermi level can be too high.", "The f shell of La is empty in the free atom, so its count is mixed in from other states, and its weight in the filled states and at the Fermi level depends much on the projection."], "caution": "Some of these results are doubtful; see the notes after them.", "structure": {"cell": {"a": 5.503, "b": 6.034, "c": 7.374, "beta": 107.66}, "sites": [["La", "2e", 0.0893, 0.25, 0.4037], ["Mg", "2e", 0.0336, 0.25, 0.8868], ["Mg", "4f", 0.4801, 0.5036, 0.2028], ["Rh", "2e", 0.6733, 0.25, 0.5218]], "relaxed_in": "r²SCAN", "starting_structure": "a calculated one from the Alexandria database"}, "values": {"filled_shells": {"La 5d": {"electrons_per_atom": 2.7, "centre_eV": -2.05, "lower_mark_eV": -3.7, "upper_mark_eV": -0.3}, "La 4f": {"electrons_per_atom": 0.2, "centre_eV": -1.68, "lower_mark_eV": -2.9, "upper_mark_eV": -0.3}, "Rh 4d": {"electrons_per_atom": 8.6, "centre_eV": -2.35, "lower_mark_eV": -3.2, "upper_mark_eV": -1.3}}, "states_at_the_fermi_level_per_eV_per_atom": 0.45, "mean_states_per_eV_per_atom_in_ranges_from_the_fermi_level": {"−1.5 to 0 eV": 0.56, "−0.3 to 0 eV": 0.53, "0 to 0.3 eV": 0.43, "0 to 1.5 eV": 0.52}, "shares_at_the_fermi_level_percent": {"La 5d": 32, "Rh 4d": 12, "La 4f": 4, "the rest": 52}, "states_at_the_fermi_level_per_eV_per_atom_of_its_element": {"La 5d": 0.73, "La 4f": 0.082, "Rh 4d": 0.28}}, "ground_state": {"method": "r²SCAN", "program": "our DFT code", "energy_above_hull_meV_per_atom": 24, "magnetic_order": "none"}, "notes_on_the_results": {"notes": ["Within 1.5 eV of the Fermi level the density of states, per eV and atom and averaged over about 0.1 eV, is highest (0.70) at the upper end of that range. Within 1.5 eV of the Fermi level it is lowest (0.39) at +0.35 eV.", "The rest of the states lies in shells that aren't named, such as most elements' outer s, or in no orbital, as between the atoms. At the Fermi level it is so large that the named shells are a poor description. Most metals' empty p shells aren't projected on, so their neighbours' counts and shares take in part of that weight."]}, "run_times": {"this_property": ["Our DFT code, r²SCAN single point with density of states (10 atoms, 210 k-points, 1,430-point k-mesh for the density of states): 37 s on 16 vCPUs (AMD EPYC)."]}}